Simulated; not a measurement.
{"material": "amorphous SiO₂/largely crystalline HfO₂ with an oxide layer of 50% Li and 50% U", "family": "dipole layers between amorphous silica and largely crystalline hafnia", "design": {"dopant": "Li", "codopant": "U", "share": 50}, "added_cations_1e14_per_cm2": {"Li": 3.63, "U": 3.63}, "method": "Learned potentials made this structure. NEP89 quenched the two films, and PET-MAD relaxed them, and then, with every mass set to 25 u, melted the middle of the stack at 5000 K, held it at 3200 K for 4.5 ps, cooled it to 1400 K in 9 ps and then to 100 K, and relaxed it. r²SCAN at 500 eV (PAW, Γ point, dipole correction) then relaxed it for up to 12 steps, towards 0.12 eV/Å. Atoms tagged 0 stayed where the potentials put them, and those tagged 2 moved as one body. The undoped stacks' and crystalline oxides' values were calculated beforehand in the DFT code, with the same PAW files. A threshold shift is the vacuum step of a blank, which is the same stack with a layer of HfO₂, less this stack's.", "check_against_measurements": "This method missed its check: for six elements, differences between mean shifts were 0.32 V off, where 0.25 was allowed and predicting no change gives 0.44. That supports a large change's direction, and not its size. The other quantities are unchecked. No measured shift was compared for Li. No measured shift was compared for U.", "limits": "There is no silicon channel, gate metal or fixed charge, and the layer was put at the interface by hand. The potentials have no explicit long-range electrostatics. PET-MAD's energies favour large dipoles more than r²SCAN's do, so it probably exaggerates differences between layers. The slab's free faces can set its gap. The melt's height is fixed by an assumed volume for each oxide, which the added thickness mostly repeats.", "note": "This is one small glass. Its step scatters from glass to glass by 0.6 to 1.2 V, depending on the layer, so only the mean of many is a prediction. A state's shares are as the DFT code divides it among the atoms, and another division would give other shares.", "zero_of_the_shifts": "The blank only adds HfO₂ to HfO₂, which should shift nothing, yet its vacuum step lies 0.26 ± 0.05 V from that of the stack with no layer, for an unknown cause. So the zero of these shifts is unsure by about that much, and those from the blank were mostly more negative than the measured ones.", "threshold_shift_of_all_cells_V": {"mean": -0.603, "standard_error": 0.077, "cells": 122, "mean_from_the_stack_with_no_layer": -0.338}, "r2SCAN": {"vacuum_step_hafnia_less_silica_eV": -1.092, "slab_gap_eV": 1.419, "highest_filled_state_shares": {"Si": 0.02, "O": 0.66, "Hf": 0.0, "U": 0.32, "Li": 0.01}, "lowest_empty_state_shares": {"Si": 0.0, "O": 0.1, "Hf": 0.0, "U": 0.9, "Li": 0.0}, "threshold_shift_V": 0.131, "largest_force_left_eV_per_angstrom": 0.094, "dopants": {"Li": {"effective_coordination_number": 3.24, "oxygen_bond_angstrom": 1.935, "share_of_its_oxygens_on_Si": 0.53, "share_of_its_oxygens_on_Hf": 0.33}, "U": {"effective_coordination_number": 4.15, "oxygen_bond_angstrom": 1.976, "share_of_its_oxygens_on_Si": 0.53, "share_of_its_oxygens_on_Hf": 0.32}}, "Si_O_Si_bridges": 36, "oxygens_on_one_Si": 24, "O_O_bonds": 0}, "structure_from_the_learned_potentials": {"cell_angstrom": [10.5, 10.5, 29.0], "elements": "Si O Si O O Si Si O Si O O O O Si O Si O O O O Si O Si O O Si Si Si O O O O Si O O Si O O O Si O O O Si O Si O O O O O O O Si Si O O O O O O O Si Si Si O Si O O Si O O Hf Hf Hf Hf Hf O O O Hf Hf O Hf Hf O O O O O O Hf O O O O O O Hf Hf O Hf O O O O O O Hf O O O Hf O Hf O Hf Hf O O O O O Hf O Hf O O O O O Hf Hf O Hf Hf O O O O O O O O U Li O O O O U O O O Li Li U O Li O O U O O O O", "tags": "1111001010010000000001011110000101010010101000101011001100011111111100112221222221112211211212121111121211121212221211212212121212211221211121221111111111111111111111", "positions_angstrom": [[7.969, 5.263, 8.725], [8.455, 4.64, 10.146], [1.868, 7.043, 15.297], [8.577, 6.982, 14.029], [0.617, 8.298, 5.771], [5.634, 7.336, 8.452], [5.217, 0.926, 13.588], [6.863, 6.361, 8.901], [7.343, 8.054, 13.988], [8.092, 10.269, 7.847], [0.619, 5.64, 5.907], [5.163, 7.799, 9.926], [3.835, 1.949, 5.281], [0.667, 4.243, 6.737], [4.625, 6.351, 7.626], [8.202, 0.136, 6.253], [4.425, 3.103, 7.522], [7.179, 9.641, 5.441], [0.771, 4.534, 8.335], [8.822, 2.155, 8.481], [4.677, 1.736, 8.36], [6.474, 0.935, 12.572], [8.435, 2.931, 7.114], [1.014, 9.013, 10.605], [1.276, 1.34, 9.514], [4.605, 4.604, 13.215], [0.693, 5.247, 18.951], [1.352, 7.004, 6.367], [7.817, 1.752, 6.13], [5.42, 7.312, 5.279], [9.778, 3.491, 6.414], [9.28, 6.065, 8.172], [3.579, 0.453, 5.924], [7.944, 9.424, 14.599], [2.006, 3.444, 6.304], [9.979, 6.43, 13.48], [9.753, 10.49, 5.772], [1.272, 7.04, 8.0], [4.326, 4.981, 14.78], [5.799, 8.831, 5.846], [3.148, 7.356, 14.336], [2.869, 7.014, 5.818], [8.406, 1.173, 15.766], [7.788, 0.97, 8.896], [6.238, 1.427, 8.684], [0.658, 9.84, 6.269], [3.2, 4.103, 12.676], [2.009, 0.063, 5.714], [0.388, 6.359, 10.334], [0.725, 9.852, 7.878], [8.067, 0.738, 10.472], [8.984, 0.742, 13.043], [3.978, 0.544, 7.502], [3.627, 3.347, 6.126], [9.307, 4.032, 11.421], [0.999, 1.738, 17.736], [5.976, 8.555, 7.438], [4.214, 4.76, 5.528], [7.401, 4.099, 7.638], [0.184, 3.412, 10.972], [1.593, 1.301, 12.166], [3.88, 1.48, 9.749], [8.951, 0.197, 14.574], [0.286, 6.046, 8.784], [7.918, 1.321, 11.996], [3.969, 1.59, 12.891], [1.109, 7.543, 11.224], [8.219, 2.94, 12.019], [4.566, 9.791, 5.363], [4.319, 6.324, 6.023], [0.444, 4.875, 17.371], [5.082, 5.954, 12.391], [6.807, 4.402, 22.189], [9.395, 2.649, 23.288], [4.144, 9.651, 23.28], [0.907, 10.323, 16.593], [9.397, 9.648, 23.285], [8.248, 0.902, 23.713], [5.398, 6.15, 21.704], [2.676, 6.151, 21.9], [1.561, 4.402, 22.191], [2.998, 1.863, 17.985], [6.781, 4.535, 20.052], [0.015, 2.391, 19.536], [9.394, 6.147, 23.287], [5.438, 4.404, 23.664], [9.382, 7.979, 19.729], [1.368, 4.037, 19.827], [0.188, 7.904, 23.654], [9.502, 5.044, 12.717], [6.627, 7.86, 20.016], [1.561, 7.902, 22.184], [2.942, 3.905, 10.131], [8.246, 4.402, 23.715], [4.272, 8.434, 16.833], [0.187, 4.397, 23.661], [0.011, 10.417, 14.87], [1.251, 0.927, 20.122], [4.64, 6.69, 15.794], [10.265, 9.719, 19.573], [7.721, 4.073, 15.626], [6.81, 7.897, 22.185], [6.44, 2.425, 17.676], [2.674, 2.654, 21.904], [3.999, 8.163, 19.459], [4.217, 0.328, 18.412], [6.44, 0.897, 20.047], [0.149, 2.644, 21.705], [4.794, 10.276, 16.28], [7.928, 6.148, 21.894], [3.968, 3.062, 19.236], [5.395, 2.66, 21.704], [6.811, 0.902, 22.186], [2.674, 9.652, 21.892], [2.595, 7.866, 18.073], [5.437, 0.903, 23.652], [8.056, 0.912, 17.714], [5.49, 9.584, 19.462], [8.248, 7.894, 23.713], [9.112, 0.864, 19.682], [7.923, 2.653, 21.899], [2.997, 7.905, 23.711], [3.893, 2.911, 16.534], [4.144, 2.653, 23.29], [1.486, 6.623, 19.172], [1.558, 0.901, 22.186], [6.502, 10.029, 17.633], [2.997, 0.9, 23.711], [9.612, 5.04, 19.426], [0.146, 9.653, 21.7], [5.438, 7.902, 23.656], [8.986, 4.54, 17.174], [5.827, 2.823, 19.591], [2.997, 4.405, 23.721], [4.146, 6.152, 23.29], [8.14, 6.469, 19.589], [5.397, 9.647, 21.697], [6.589, 8.276, 12.564], [8.992, 2.791, 18.115], [5.648, 1.481, 15.126], [0.153, 6.147, 21.707], [7.985, 6.131, 17.69], [0.188, 0.897, 23.659], [7.92, 9.649, 21.903], [5.69, 3.532, 15.929], [2.818, 0.107, 13.064], [3.17, 8.829, 8.787], [6.228, 7.44, 14.978], [1.453, 9.415, 18.491], [0.18, 7.529, 12.55], [4.536, 7.864, 11.976], [4.774, 9.949, 14.221], [2.661, 6.338, 16.59], [3.748, 9.53, 11.604], [7.73, 4.042, 13.645], [4.96, 6.625, 19.999], [2.231, 10.228, 9.338], [2.632, 7.095, 11.512], [0.072, 2.748, 9.272], [1.394, 8.371, 16.143], [5.888, 3.673, 13.541], [2.437, 2.671, 11.306], [2.868, 0.432, 16.287], [0.585, 6.212, 14.683], [9.608, 10.059, 17.592], [5.459, 5.235, 17.001]]}, "structure_after_r2SCAN": {"cell_angstrom": [10.5, 10.5, 29.0], "elements": "Si O Si O O Si Si O Si O O O O Si O Si O O O O Si O Si O O Si Si Si O O O O Si O O Si O O O Si O O O Si O Si O O O O O O O Si Si O O O O O O O Si Si Si O Si O O Si O O Hf Hf Hf Hf Hf O O O Hf Hf O Hf Hf O O O O O O Hf O O O O O O Hf Hf O Hf O O O O O O Hf O O O Hf O Hf O Hf Hf O O O O O Hf O Hf O O O O O Hf Hf O Hf Hf O O O O O O O O U Li O O O O U O O O Li Li U O Li O O U O O O O", "tags": "1111001010010000000001011110000101010010101000101011001100011111111100112221222221112211211212121111121211121212221211212212121212211221211121221111111111111111111111", "positions_angstrom": [[7.97, 5.27, 8.701], [8.451, 4.65, 10.12], [1.722, 7.136, 15.28], [8.436, 7.016, 13.97], [0.617, 8.298, 5.771], [5.634, 7.336, 8.452], [5.124, 0.985, 13.548], [6.863, 6.361, 8.901], [7.221, 8.107, 13.924], [8.092, 10.269, 7.847], [0.619, 5.64, 5.907], [5.122, 7.785, 9.924], [3.835, 1.949, 5.281], [0.667, 4.243, 6.737], [4.625, 6.351, 7.626], [8.202, 0.136, 6.253], [4.425, 3.103, 7.522], [7.179, 9.641, 5.441], [0.771, 4.534, 8.335], [8.822, 2.155, 8.481], [4.677, 1.736, 8.36], [6.404, 0.992, 12.562], [8.435, 2.931, 7.114], [0.921, 9.044, 10.578], [1.3, 1.463, 9.359], [4.435, 4.67, 13.176], [0.466, 5.398, 18.902], [1.352, 7.004, 6.367], [7.817, 1.752, 6.13], [5.42, 7.312, 5.279], [9.778, 3.491, 6.414], [9.275, 6.066, 8.137], [3.579, 0.453, 5.924], [7.826, 9.473, 14.525], [2.006, 3.444, 6.304], [9.858, 6.481, 13.444], [9.753, 10.49, 5.772], [1.272, 7.04, 8.0], [4.237, 5.14, 14.729], [5.799, 8.831, 5.846], [3.001, 7.458, 14.32], [2.869, 7.014, 5.818], [8.245, 1.258, 15.646], [7.788, 0.97, 8.896], [6.238, 1.427, 8.684], [0.658, 9.84, 6.269], [3.016, 4.132, 12.739], [2.009, 0.063, 5.714], [0.34, 6.37, 10.314], [0.725, 9.852, 7.878], [8.034, 0.739, 10.471], [8.927, 0.785, 12.984], [3.978, 0.544, 7.502], [3.627, 3.347, 6.126], [9.255, 4.05, 11.416], [0.805, 1.865, 17.66], [5.976, 8.555, 7.438], [4.214, 4.76, 5.528], [7.401, 4.099, 7.638], [0.137, 3.413, 11.006], [1.596, 1.181, 11.928], [3.878, 1.526, 9.75], [8.83, 0.248, 14.508], [0.275, 6.046, 8.764], [7.844, 1.364, 11.965], [3.893, 1.64, 12.818], [1.008, 7.581, 11.196], [8.122, 2.986, 11.992], [4.566, 9.791, 5.363], [4.319, 6.324, 6.023], [0.242, 5.048, 17.312], [4.955, 5.964, 12.296], [6.529, 4.552, 22.118], [9.116, 2.798, 23.217], [3.866, 9.801, 23.209], [0.736, 10.423, 16.553], [9.118, 9.798, 23.214], [7.969, 1.052, 23.642], [5.12, 6.299, 21.634], [2.398, 6.3, 21.829], [1.282, 4.552, 22.121], [2.798, 2.019, 17.842], [6.521, 4.678, 19.974], [-0.221, 2.538, 19.456], [9.115, 6.297, 23.216], [5.16, 4.554, 23.593], [9.157, 8.123, 19.669], [1.119, 4.184, 19.776], [-0.09, 8.053, 23.583], [9.41, 5.079, 12.702], [6.387, 8.011, 19.935], [1.282, 8.052, 22.113], [2.953, 4.003, 10.171], [7.968, 4.552, 23.645], [4.122, 8.547, 16.824], [-0.091, 4.547, 23.59], [-0.123, 10.452, 14.824], [0.966, 1.057, 20.056], [4.503, 6.82, 15.786], [10.03, 9.872, 19.499], [7.522, 4.211, 15.572], [6.531, 8.046, 22.114], [6.234, 2.558, 17.614], [2.395, 2.803, 21.833], [3.764, 8.312, 19.428], [3.997, 0.479, 18.331], [6.168, 1.045, 19.996], [-0.129, 2.794, 21.635], [4.618, 10.382, 16.23], [7.65, 6.297, 21.823], [3.72, 3.207, 19.124], [5.116, 2.809, 21.633], [6.532, 1.051, 22.115], [2.395, 9.802, 21.821], [2.386, 7.984, 18.044], [5.158, 1.053, 23.582], [7.873, 1.063, 17.6], [5.257, 9.738, 19.403], [7.969, 8.044, 23.642], [8.853, 1.01, 19.567], [7.645, 2.803, 21.828], [2.719, 8.055, 23.64], [3.699, 3.057, 16.381], [3.866, 2.803, 23.219], [1.251, 6.772, 19.14], [1.28, 1.051, 22.115], [6.305, 10.191, 17.574], [2.719, 1.05, 23.64], [9.373, 5.18, 19.343], [-0.132, 9.802, 21.629], [5.16, 8.052, 23.586], [8.783, 4.737, 17.119], [5.566, 2.966, 19.526], [2.718, 4.554, 23.65], [3.867, 6.302, 23.219], [7.906, 6.631, 19.539], [5.118, 9.797, 21.626], [6.501, 8.31, 12.479], [8.799, 2.949, 17.991], [5.486, 1.553, 15.094], [-0.125, 6.296, 21.636], [7.764, 6.312, 17.634], [-0.091, 1.046, 23.589], [7.642, 9.798, 21.832], [5.526, 3.645, 15.862], [2.734, 0.153, 13.037], [3.11, 8.874, 8.826], [6.076, 7.525, 14.898], [1.236, 9.53, 18.452], [0.059, 7.57, 12.507], [4.448, 7.892, 11.936], [4.656, 10.007, 14.161], [2.518, 6.435, 16.572], [3.695, 9.556, 11.552], [7.559, 4.115, 13.573], [4.755, 6.772, 19.916], [2.173, 10.285, 9.356], [2.542, 7.152, 11.512], [0.02, 2.785, 9.274], [1.244, 8.464, 16.124], [5.709, 3.714, 13.511], [2.418, 2.686, 11.244], [2.687, 0.549, 16.199], [0.439, 6.302, 14.671], [9.416, 10.195, 17.511], [5.29, 5.336, 16.97]]}, "run_times": ["melt and quench of 2 cells with the learned potential PET-MAD, 64 runs (166 atoms): 2,204 to 5,526 s each on 4 vCPUs (AMD EPYC, Intel Xeon).", "r²SCAN relaxation, 127 runs (166 atoms): 460 to 5,782 s each on 16 vCPUs (AMD EPYC, Intel Xeon).", "HSE06 single point, 4 runs (166 atoms): 668 to 1,312 s each on 16 vCPUs (AMD EPYC, Intel Xeon)."]}